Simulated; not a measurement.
{"formula": "Ta3Nb2Mo2", "space_group": "R-3m", "property": "plasma frequency and Fermi velocity", "method": {"name": "r²SCAN", "program": "The DFT code and BoltzTraP2 26.3.1", "known_error": "In our tests on 28 metals, its plasma frequencies missed the measured ones by 13% in the median and were mostly too high, most of all in the magnets Fe and FeSn, at 1.7 and 2.6 times the measured."}, "notes": ["BoltzTraP2 interpolated the bands from 3598 irreducible k-points. The sums over the Fermi surface are at 300 K, without spin–orbit coupling. The plasma frequency is Drude's, unscreened. All electrons are taken to have one mean free path λ, which isn't calculated. Correlations that make electrons heavier are left out."], "values": {"plasma_frequency_eV": 6.23, "rms_fermi_velocity_1e5_m_per_s": 5.15, "resistivity_times_mean_free_path_1e-16_ohm_m2": 7.04, "lowest_plasma_frequency_eV": 6.08, "highest_plasma_frequency_eV": 6.3, "resistivity_times_mean_free_path_along_best_axis_1e-16_ohm_m2": 6.91, "resistivity_times_mean_free_path_along_worst_axis_1e-16_ohm_m2": 7.33}, "structure": {"cell": {"a": 4.62, "c": 19.603}, "sites": [["Ta", "3a", 0, 0, 0], ["Ta", "6c", 0, 0, 0.1461], ["Nb", "6c", 0, 0, 0.4248], ["Mo", "6c", 0, 0, 0.2847]], "relaxed_in": "r²SCAN", "starting_structure": "a calculated one from the Alexandria database"}, "ground_state": {"method": "r²SCAN", "program": "dft", "energy_above_hull_meV_per_atom": 36, "magnetic_order": "none"}, "notes_on_the_results": {"notes": ["The plasma frequency is 6.30 eV in the ab plane and 6.08 along c, with a root mean square of 6.23. On their own k-mesh, these sums have 0.97 states per eV and atom at the Fermi level.", "The resistivity times λ is 6.91 × 10⁻¹⁶ Ω m² in the ab plane and 7.33 along c, with a harmonic mean of 7.04."]}, "run_times": {"this_property": ["r²SCAN single point with band energies, 2 runs (7 atoms, 392 k-points): 9 s (bands at 80 k-points) and 12 s (bands at 168 k-points) on 4 vCPUs (AMD EPYC).", "r²SCAN single point with band energies, 8 runs (7 atoms, 392 k-points): from 9 s (bands at 320 k-points) to 24 s (bands at 1,799 k-points) on 16 vCPUs (AMD EPYC), summing to 1.8 min.", "BoltzTraP2, band interpolation and Boltzmann transport, 4 runs (7 atoms, 6 bands): from 6 s (80 irreducible k-points) to 16 s (1,175 irreducible k-points) on 4 vCPUs (Intel Xeon), summing to 42 s.", "BoltzTraP2, band interpolation and Boltzmann transport (7 atoms, 6 bands, 3,598 irreducible k-points): 61 s on 32 vCPUs (AMD EPYC).", "Together these used 65 vCPU-minutes."]}}